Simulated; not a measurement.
{"formula": "MnPd3Au12", "space_group": "P4/mmm", "property": "magnetic ground state among collinear orders", "method": {"name": "r²SCAN", "program": "dft", "known_error": "On metals of V to Ni other than oxides and halides in our tests, it told rightly whether a magnet has a net moment or is an antiferromagnet in 82 of 96, made strong magnets' net moments 14% too large on average, and gave moments to 13 of 22 that have no magnetic order. Its competing phases and elements may have used any of our builds. Put on one zero, their energies agreed within 0.13 meV per atom in nine of ten, but about one magnetic run in fifty ended in another state."}, "notes": ["The moments are spins alone, and a site's is that within a sphere whose radius is about 0.4 of its atom's shortest bond.", "A label such as Au1 counts that element's sites, in the structure's order.", "The values with spin–orbit coupling rest on a further run, with no atom moved and the spins started along c. All the others leave it out.", "Plain r²SCAN's moments in the antiferromagnetic metals that we tested were about right where the measured ones are large, but 1 to 2 μB too high where those are about 2 μB or less. Plain r²SCAN also gives moments, small or large, to many metals that have no magnetic order."], "caution": "Some of these results are doubtful; see the notes after them.", "values": {"magnetic_order": "antiferromagnetic", "kind_of_order_is_decided_in_this_method": false, "net_moment_μB_per_formula_unit": 0.0, "site_moments_μB": {"Mn": [4.38, -4.38], "Au1": [0.05, -0.05, 0.0], "Au4": [0.03, -0.03, 0.0]}, "with_spin_orbit": {"sizes_of_spin_moments_μB": {"Mn": 4.36}}, "without_it_on_the_same_k_points": {"sizes_of_spin_moments_μB": {"Mn": 4.37}}, "list_of_orders": [{"order": "the ground state's order (spins opposed in 1/4 of the Mn–Mn pairs at 4.08 Å and none at 16.20 Å)", "energy_meV_per_magnetic_atom": -1.9}, {"order": "parallel spins", "energy_meV_per_magnetic_atom": 0}, {"order": "spins opposed in half of the Mn–Mn pairs at 4.08 Å and none at 16.20 Å", "energy_meV_per_magnetic_atom": 9.1}, {"order": "spins opposed in half of the Mn–Mn pairs at 4.08 Å and all at 16.20 Å", "energy_meV_per_magnetic_atom": 11.2}, {"order": "spins opposed in all of the Mn–Mn pairs at 4.08 Å and none at 16.20 Å", "energy_meV_per_magnetic_atom": 56}]}, "structure": {"cell": {"a": 4.082, "c": 16.204}, "sites": [["Mn", "1a", 0, 0, 0], ["Pd", "1b", 0, 0, 0.5], ["Pd", "2g", 0, 0, 0.2505], ["Au", "1c", 0.5, 0.5, 0], ["Au", "1d", 0.5, 0.5, 0.5], ["Au", "2h", 0.5, 0.5, 0.2504], ["Au", "4i", 0, 0.5, 0.1245], ["Au", "4i", 0, 0.5, 0.3753]], "relaxed_in": "r²SCAN", "starting_structure": "a calculated one from the Alexandria database"}, "ground_state": {"method": "r²SCAN", "program": "dft", "energy_above_hull_meV_per_atom": 21}, "notes_on_the_results": {"notes": ["By their coarse meshes of k-points, the list's energies can be several meV off.", "The magnetic order is undecided, since the lowest states are too close to rank with confidence. One of them has a net moment of 4.6 μB per formula unit, and the values are for another. Spins are opposed in 1/4 of the Mn–Mn pairs at 4.08 Å and in half at 5.77 Å. The spins form (100) layers 4.1 Å apart, two up and two down.", "This is the lowest state found from seven collinear starts. The list's distances and energies, per Mn, are from rougher runs with fewer k-points, on the structure relaxed from parallel spins. With the full k-points, and relaxed only where that promised a gain, this state lies 1.3 meV per Mn below parallel spins. Relaxing this order promised next to no gain, so its structure is the one to which the parallel start relaxed. The list leaves out further states, from +11.3 up."]}}